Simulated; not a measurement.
{"series": "P on Ga's site in different crystals, at a charge of +2, as a scatterer of heat", "what_changes": "the host, in order of its own conductivity", "about": "These values are gathered from the members' own records, and the series may have further members that aren't given here. A pair of members is compared in the methods that have both. The methods disagree on it if two put it in opposite orders, each by more than any stated margin, and it's otherwise too close to tell if one is within that margin. Signs are counted likewise. A percentage is null where the mean size is within the margin. Agreement between methods doesn't show that they're right.", "quantities": [{"quantity": "the thermal resistivity that 1e20 defects per cm³ add at 300 K, in m K/kW", "methods_and_checks": ["Each value is from VASP's force constants in that method, our T-matrix for one defect, and phono3py's Boltzmann equation, with our own sum over the three lowest branches. HSE06 and PBEsol take part of their force constants from r²SCAN, so the three aren't independent. Scattering by free carriers is left out, and for dopants that give them the measured added resistivity is typically four times r²SCAN's. For other impurities r²SCAN's is typically off by a factor of 1.6, either way. Both missed our pass mark of 1.5. Defects nearly always lower the conductivity, so the tally of signs says little here."], "members": [{"member": "α-Ga2O3", "r²SCAN": 5.64, "HSE06": 6.32, "PBEsol": 5.69}, {"member": "β-Ga2O3", "note": "It's at 4i (0.0907, 0, 0.295).", "r²SCAN": 10.1, "HSE06": 11.2, "PBEsol": 10.2}, {"member": "ordered InGaZnO4", "r²SCAN": 6.73, "HSE06": 7.12, "PBEsol": 6.44}, {"member": "GaAs", "r²SCAN": 7.17, "HSE06": 6.76, "PBEsol": 7.1}, {"member": "GaN", "r²SCAN": 2.74, "HSE06": 2.61, "PBEsol": 2.79}], "agreement": {"all methods": {"on_each_member's_sign": {"agree": 5, "disagree": 0}, "on_each_pair's_order": {"agree": 9, "disagree": 1}}, "HSE06 against r²SCAN": {"on_each_member's_sign": {"agree": 5, "disagree": 0}, "on_each_pair's_order": {"agree": 9, "disagree": 1}, "mean_difference": 0.326, "mean_absolute_difference_as_percent_of_the_mean_size": 8.4, "mean_absolute_difference_in_changes_between_members_as_percent_of_their_mean_size": 23.6}, "PBEsol against r²SCAN": {"on_each_member's_sign": {"agree": 5, "disagree": 0}, "on_each_pair's_order": {"agree": 10, "disagree": 0}, "mean_difference": -0.032, "mean_absolute_difference_as_percent_of_the_mean_size": 1.7, "mean_absolute_difference_in_changes_between_members_as_percent_of_their_mean_size": 5.5}}}, {"quantity": "the fall in the conductivity, as a mean over directions, at 300 K with 1e20 defects per cm³, in per cent", "methods_and_checks": ["Each value is from VASP's force constants in that method, our T-matrix for one defect, and phono3py's Boltzmann equation, with our own sum over the three lowest branches. HSE06 and PBEsol take part of their force constants from r²SCAN, so the three aren't independent. Scattering by free carriers is left out, and for dopants that give them the measured added resistivity is typically four times r²SCAN's. For other impurities r²SCAN's is typically off by a factor of 1.6, either way. Both missed our pass mark of 1.5. Defects nearly always lower the conductivity, so the tally of signs says little here."], "members": [{"member": "α-Ga2O3", "r²SCAN": 8.4, "HSE06": 8.4, "PBEsol": 7.9}, {"member": "β-Ga2O3", "note": "It's at 4i (0.0907, 0, 0.295).", "r²SCAN": 16.1, "HSE06": 15.5, "PBEsol": 14.9}, {"member": "ordered InGaZnO4", "r²SCAN": 14.2, "HSE06": 15.4, "PBEsol": 13.1}, {"member": "GaAs", "r²SCAN": 23.6, "HSE06": 24.1, "PBEsol": 20.8}, {"member": "GaN", "r²SCAN": 39.3, "HSE06": 38.0, "PBEsol": 38.2}], "agreement": {"margin": 1.0, "all methods": {"on_each_member's_sign": {"agree": 5, "disagree": 0}, "on_each_pair's_order": {"agree": 9, "disagree": 0, "too_close_to_tell": 1}}, "HSE06 against r²SCAN": {"on_each_member's_sign": {"agree": 5, "disagree": 0}, "on_each_pair's_order": {"agree": 9, "disagree": 0, "too_close_to_tell": 1}, "mean_difference": -0.04, "mean_absolute_difference_as_percent_of_the_mean_size": 3.5, "mean_absolute_difference_in_changes_between_members_as_percent_of_their_mean_size": 8.6}, "PBEsol against r²SCAN": {"on_each_member's_sign": {"agree": 5, "disagree": 0}, "on_each_pair's_order": {"agree": 10, "disagree": 0}, "mean_difference": -1.34, "mean_absolute_difference_as_percent_of_the_mean_size": 6.6, "mean_absolute_difference_in_changes_between_members_as_percent_of_their_mean_size": 6.6}}}, {"quantity": "the guest's mean stiffness against being moved alone, as a change in per cent from that of the atom that it replaces", "methods_and_checks": ["Each value is from VASP's force constants in that method, our T-matrix for one defect, and phono3py's Boltzmann equation, with our own sum over the three lowest branches. HSE06 and PBEsol take part of their force constants from r²SCAN, so the three aren't independent. Scattering by free carriers is left out, and for dopants that give them the measured added resistivity is typically four times r²SCAN's. For other impurities r²SCAN's is typically off by a factor of 1.6, either way. Both missed our pass mark of 1.5."], "members": [{"member": "α-Ga2O3", "r²SCAN": 72.0, "HSE06": 91.0, "PBEsol": 82.0}, {"member": "β-Ga2O3", "note": "It's at 4i (0.0907, 0, 0.295).", "r²SCAN": 141.0, "HSE06": 155.0, "PBEsol": 146.0}, {"member": "ordered InGaZnO4", "r²SCAN": 102.0, "HSE06": 121.0, "PBEsol": 109.0}, {"member": "GaAs", "r²SCAN": 13.0, "HSE06": 20.0, "PBEsol": 12.0}, {"member": "GaN", "r²SCAN": 91.0, "HSE06": 101.0, "PBEsol": 94.0}], "agreement": {"margin": 2.0, "all methods": {"on_each_member's_sign": {"agree": 5, "disagree": 0}, "on_each_pair's_order": {"agree": 10, "disagree": 0}}, "HSE06 against r²SCAN": {"on_each_member's_sign": {"agree": 5, "disagree": 0}, "on_each_pair's_order": {"agree": 10, "disagree": 0}, "mean_difference": 13.8, "mean_absolute_difference_as_percent_of_the_mean_size": 16.5, "mean_absolute_difference_in_changes_between_members_as_percent_of_their_mean_size": 11.5}, "PBEsol against r²SCAN": {"on_each_member's_sign": {"agree": 5, "disagree": 0}, "on_each_pair's_order": {"agree": 10, "disagree": 0}, "mean_difference": 4.8, "mean_absolute_difference_as_percent_of_the_mean_size": 6.2, "mean_absolute_difference_in_changes_between_members_as_percent_of_their_mean_size": 9.1}}}]}